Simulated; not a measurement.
{"formula": "K4La3InO8", "space_group": "R-3m", "property": "effective masses", "method": {"name": "r²SCAN without spin–orbit coupling or phonons, as the bare bands' conductivity masses, averaged over each edge's carriers at 300 K", "program": "The DFT code and BoltzTraP2 26.3.1", "known_error": "In our tests against HSE06 with spin–orbit coupling, r²SCAN's mean masses were 8% off for the electrons of 12 semiconductors and 13% off for the holes of nine, which were mostly too light."}, "notes": ["A carrier's mass is the harmonic mean over directions.", "The distance to the next band is the least at one k-point, among the states within 0.1 eV of the edge.", "Spin–orbit coupling on its heavy atoms can change the masses markedly.", "The calculated cell is nearly 4 copies of a smaller one. That folds the bands, so the next band can be the same one, brought from another wavevector.", "The remaining notes are on the crystal's structure and ground state.", "The gap in r²SCAN is typically 20 to 30% too narrow, by our tests."], "structure": {"cell": {"a": 7.229, "c": 18.65}, "sites": [["K", "3a", 0, 0, 0], ["K", "9e", 0.5, 0, 0], ["La", "9d", 0.5, 0, 0.5], ["In", "3b", 0, 0, 0.5], ["O", "6c", 0, 0, 0.2312], ["O", "18h", 0.158, 0.842, 0.5643]], "relaxed_in": "r²SCAN", "starting_structure": "a calculated one from the Alexandria database"}, "values": {"electron_mass_mₑ": 0.42, "electron_masses_by_direction_mₑ": {"in the ab plane": 0.37, "along c": 0.57}, "electron_density_of_states_mass_mₑ": 0.42, "effective_density_of_conduction_states_at_300_K_per_cm3": 6.9e+18, "distance_to_the_next_conduction_band_eV": 1.38, "hole_mass_mₑ": 2.2, "hole_masses_by_direction_mₑ": {"in the ab plane": 1.7, "along c": 5.3}, "hole_density_of_states_mass_mₑ": 4.4, "effective_density_of_valence_states_at_300_K_per_cm3": 2.3e+20, "distance_to_the_next_valence_band_eV": 0.0}, "ground_state": {"method": "r²SCAN", "program": "dft", "energy_above_hull_meV_per_atom": 59, "magnetic_order": "none"}, "notes_on_the_results": {"notes": ["Three bands meet at the valence top, to within 5 meV."]}, "run_times": {"this_property": ["r²SCAN single point with band energies, 2 runs (16 atoms, 50 k-points): 17 s (bands at 16 k-points) and 19 s (bands at 32 k-points) on 4 vCPUs (Intel Xeon).", "r²SCAN single point with band energies, 4 runs (16 atoms, 50 k-points): from 13 s (bands at 81 k-points) to 39 s (bands at 320 k-points) on 16 vCPUs, summing to 1.8 min.", "BoltzTraP2, band interpolation and Boltzmann transport (16 atoms, 9 bands, 259 irreducible k-points): 11 s on 4 vCPUs (AMD EPYC).", "Together these used 31 vCPU-minutes."]}}